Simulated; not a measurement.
{"formula": "Co2Ni5Pd2", "space_group": "C2/m", "property": "electric field gradients and quadrupole couplings", "method": {"name": "r²SCAN", "program": "our DFT code", "known_error": "In our tests on 74 crystals, none a known magnet or with a U, 83 quadrupole couplings lay typically 10% from the measured ones, but small ones can be far off, and in four salts with nearly degenerate d orbitals Fe's Mössbauer splittings were mostly 1.6 to 3 times too large."}, "notes": ["The gradients are for atoms at rest. Vzz is the tensor's principal value of largest size. A coupling is the size of eQVzz/h, for the isotope's tabulated quadrupole moment Q (Stone, IAEA, INDC(NDS)-0833, 2021). A site's number counts its element's sites in the structure's order.", "The gradient at Pd is what is left of large parts that cancel. In our repeats of gradients over 0.3 × 10²¹ V/m² that passed our other checks, our DFT code's and VASP's sizes differed by over a quarter at 3 of 36 sites of Pd and 12 of 55 of Pt.", "The gradients are those of the magnetic state, whose order, uneven filling of the orbitals or slight distortion can give a site a gradient or an asymmetry that the structure's symmetry forbids. Where it makes a site's atoms differ, the largest is given. An NQR line leaves out the hyperfine field of that order, which would split it.", "The remaining notes are on the crystal's structure and ground state.", "r²SCAN puts the magnetic metals Cr, Fe and Co too low in energy beside many of their compounds, so one that has been made can seem unstable, most of all where that element is among its competing phases.", "r²SCAN can give a metal moments that are too large, or that the real one lacks, and can choose the wrong order."], "caution": "Some of these results are doubtful; see the notes after them.", "structure": {"cell": {"a": 10.895, "b": 3.586, "c": 5.656, "beta": 108.46}, "sites": [["Co", "4i", 0.2247, 0, 0.3325], ["Ni", "2a", 0, 0, 0], ["Ni", "4i", 0.1196, 0, 0.675], ["Ni", "4i", 0.3282, 0, 0.0019], ["Pd", "4i", 0.4428, 0, 0.6724]], "relaxed_in": "r²SCAN", "starting_structure": "a calculated one from the Alexandria database"}, "values": {"sites": {"Co": {"Vzz_1e21_V_per_m2": 3.34, "asymmetry": 0.03, "Vzz_axis": "at 48° to its shortest bond (to Ni)", "isotope": "59Co", "quadrupole_coupling_size_MHz": 33.9, "highest_NQR_line_MHz": 7.27}, "Ni1": {"Vzz_1e21_V_per_m2": -2.09, "asymmetry": 0.47, "isotope": "61Ni", "quadrupole_coupling_size_MHz": 8.18, "highest_NQR_line_MHz": 4.24}, "Ni2": {"Vzz_1e21_V_per_m2": 2.04, "asymmetry": 0.14, "isotope": "61Ni", "quadrupole_coupling_size_MHz": 7.99, "highest_NQR_line_MHz": 4.01}, "Ni3": {"Vzz_1e21_V_per_m2": 1.22, "asymmetry": 0.89, "isotope": "61Ni", "quadrupole_coupling_size_MHz": 4.78, "highest_NQR_line_MHz": 2.68}, "Pd": {"Vzz_1e21_V_per_m2": -0.94, "asymmetry": 0.57, "isotope": "105Pd", "quadrupole_coupling_size_MHz": 15.1, "highest_NQR_line_MHz": 4.28}}}, "ground_state": {"method": "r²SCAN", "program": "our DFT code", "energy_above_hull_meV_per_atom": 51, "magnetic_order": "ferromagnetic"}, "notes_on_the_results": {"notes": ["By Löwdin's projections, Co's d orbitals hold 7.68 electrons, and dxy + dx²−y² − (dxz + dyz)/2 − dz² is +0.09, with z along the axis of Vzz. These counts move charge from anions to cations, so they compare only between sites with like neighbours, and to about 0.03 electron. A positive imbalance makes Vzz more positive, but uneven p orbitals, which aren't counted, often outweigh it.", "The gradient at Ni1, Ni2 and Ni3 is less sure than the known error says. In our repeats of gradients over 0.3 × 10²¹ V/m² that passed our other checks, our DFT code's and VASP's sizes differed by over a quarter at 17 of 48 sites of Ni and 12 of 44 of Ir, against 4% of all others.", "At Ni1, Ni2, Ni3 and Pd, a coarser mesh of k-points may change the gradient by up to a quarter, or by 0.04 × 10²¹ V/m² where it is small.", "Where the asymmetry is near 1, Vzz's sign and axis say little."]}, "run_times": {"this_property": ["Our DFT code, r²SCAN single point with electric field gradients, 2 runs (9 atoms, spin-polarised): 2.9 min (1,760 k-points) and 5.9 min (4,500 k-points) on 16 vCPUs (AMD EPYC).", "Our DFT code, r²SCAN single point (9 atoms, 972 k-points, spin-polarised): 96 s on 16 vCPUs (AMD EPYC).", "Together these used 2.8 vCPU-hours."]}}